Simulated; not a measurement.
{"formula": "La2Pd2Al", "space_group": "Immm", "property": "Bader charges", "method": {"name": "r²SCAN, with Bader's analysis of the density", "program": "our DFT code", "known_error": "In our tests on over 100 crystals, our DFT code's and VASP's mean charges of an element differed by 0.01 e in the median, and by about 0.3 e at most, in perchlorates, where our DFT code's match a calculation with all the electrons."}, "notes": ["A Bader charge is not an oxidation state: in a salt it's usually smaller, and in an alloy it also counts how the atoms share the space.", "Our own script averages the atoms' charges, and gives any maximum of the density on a bond between two like atoms of a non-metal or metalloid to those atoms.", "Electrons between the atoms, as in an electride, count as an atom's unless the density has a maximum there."], "caution": "The crystal's structure or ground state is in some doubt; see the notes after the results.", "structure": {"cell": {"a": 4.507, "b": 5.803, "c": 8.896}, "sites": [["La", "4i", 0, 0, 0.2985], ["Pd", "4g", 0, 0.2553, 0], ["Al", "2b", 0, 0.5, 0.5]], "relaxed_in": "r²SCAN", "starting_structure": "a calculated one from the Alexandria database"}, "values": {"mean_charges_e": {"La": 1.32, "Pd": -1.43, "Al": 0.22}, "mean_basin_volumes_Å3": {"La": 23.3, "Pd": 25.2, "Al": 19.4}}, "ground_state": {"method": "r²SCAN", "program": "our DFT code", "energy_above_hull_meV_per_atom": 21, "magnetic_order": "none"}, "notes_on_the_results": {"notes": ["The remaining notes are on the crystal's structure and ground state.", "Another structure of this formula, one from Alexandria in space group C2/c, lies 5 meV per atom below the crystal."]}, "run_times": {"this_property": ["Our DFT code, r²SCAN single point with Bader charges (5 atoms, 756 k-points): 18 s on 4 vCPUs (AMD EPYC)."]}}